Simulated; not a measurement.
{"formula": "CaNiCN", "space_group": "P4/nmm", "property": "orbital make-up of the electronic states", "method": {"name": "r²SCAN, with Löwdin's projections of the states", "program": "our DFT code", "known_error": "In our tests on 61 crystals, our DFT code and VASP agreed within 0.05 eV on a centre and 1 point on a share nine times in ten, but another choice of orbitals often changes a share by 10 to 60% of itself, and typically moves a centre by 0.1 eV, or by 0.3 for an early metal's d and 0.7 for a metal's p."}, "notes": ["Our DFT code projects the states on free atoms' orbitals, made orthogonal by Löwdin's method, and our own script averages over energy, so counts and shares are approximate.", "A shell's centre is the mean energy of the middle 80% of its filled states, over all its element's atoms, and its marks are the means around their 10% and 90% points. Its count includes its share of the bonds, so a formally empty shell has one too.", "What a shell has below the lowest energy that is counted, as in the 2s bands of N, O and F, is left out, so its count can be short.", "Energies are from the Fermi level, and states are counted down to −12 eV. A shell may have gaps between its marks, so its centre is a mean and needn't be a level. Weight in a distant band can pull a mark far out, and the centre too.", "Densities of states are of both spins, and are converged to about 5%, except beside narrow peaks and in dips. Those at the Fermi level are averaged over about 0.1 eV, so beside a steep edge they take in its tail.", "The rest of the states lies in shells that aren't named, such as most elements' outer s, or in no orbital, as between the atoms. Most metals' empty p shells aren't projected on, so their neighbours' counts and shares take in part of that weight.", "The empty d shell of Ca is projected on for the shares, and not for the counts.", "The d shell of Ca is wide enough to take in part of the neighbours' states, so its weight at the Fermi level can be too high."], "values": {"filled_shells": {"Ni 3d": {"electrons_per_atom": 8.8, "centre_eV": -2.59, "lower_mark_eV": -4.8, "upper_mark_eV": -1.4}, "C 2p": {"electrons_per_atom": 3.1, "centre_eV": -6.27, "lower_mark_eV": -9.2, "upper_mark_eV": -2.2}, "N 2p": {"electrons_per_atom": 4.2, "centre_eV": -5.08, "lower_mark_eV": -8.0, "upper_mark_eV": -1.9}}, "states_at_the_fermi_level_per_eV_per_atom": 0.3, "mean_states_per_eV_per_atom_in_ranges_from_the_fermi_level": {"−1.5 to 0 eV": 0.26, "−0.3 to 0 eV": 0.28, "0 to 0.3 eV": 0.29, "0 to 1.5 eV": 0.31}, "shares_at_the_fermi_level_percent": {"Ni 3d": 43, "C 2p": 21, "Ca 3d": 17, "N 2p": 12, "the rest": 8}, "states_at_the_fermi_level_per_eV_per_atom_of_its_element": {"Ca 3d": 0.21, "Ni 3d": 0.52, "C 2p": 0.25, "N 2p": 0.14}}, "structure": {"origin_choice": 2, "cell": {"a": 3.443, "c": 7.416}, "sites": [["Ca", "2c", 0.25, 0.25, 0.3358], ["Ni", "2a", 0.75, 0.25, 0], ["C", "2c", 0.25, 0.25, 0.8399], ["N", "2c", 0.25, 0.25, 0.6613]], "relaxed_in": "r²SCAN", "starting_structure": "a calculated one from the Alexandria database"}, "ground_state": {"method": "r²SCAN", "program": "our DFT code", "energy_above_hull_meV_per_atom": 45, "magnetic_order": "none"}, "notes_on_the_results": {"notes": ["Within 1.5 eV of the Fermi level the density of states, per eV and atom and averaged over about 0.1 eV, is highest (0.43) at +0.70 eV. Within 1.5 eV of the Fermi level it is lowest (0.16) at −0.95 eV."]}, "run_times": {"this_property": ["Our DFT code, r²SCAN single point with density of states, 2 runs (8 atoms, 500 k-points, 3,249-point k-mesh for the density of states): 22 to 29 s each on 4 vCPUs (AMD EPYC).", "Of these, the runs added for the analysis of the shells (methods run: r²SCAN) used 88 vCPU-seconds.", "Of these, the runs added for the analysis of the Fermi level (methods run: r²SCAN) used 1.9 vCPU-minutes.", "A calculation may also rest on runs that weren't added for it."]}}